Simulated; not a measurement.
{"formula": "TbFe3(BO3)4", "space_group": "R32", "property": "electronic permittivity and Born charges", "method": {"name": "HSE06 perturbation theory, with the ions held, on the structure from r²SCAN+U (U = 2.5 eV on Fe), in its magnetic order", "program": "our DFT code", "known_error": "In our tests of HSE06 on 15 magnetic insulators, beside four in which it gave no value or didn't finish, the electronic permittivity was typically 6% from the measured one, and no crystal's mean error was much over 10%, except in two compounds of Eu, whose values were 20 and 51% too high, but no tested crystal had 4f in the core."}, "notes": ["The indices and the reflectance, at normal incidence, hold well below the gap and above the vibrations, and the polarisability is by Clausius and Mossotti's relation. A single permittivity is a mean over directions, and the single index and the reflectance follow from the mean electronic permittivity. The principal indices are listed lowest first, and the birefringence is their spread.", "Tensors have x along a and y in the plane of a and b, and a Born tensor is that of the atom at its site's listed position, with a row for each direction of the field. An element's sites are numbered in the structure's order.", "The structure's stability wasn't tested in HSE06.", "The remaining notes are on the crystal's structure and ground state.", "Tb is calculated as trivalent, with its 4f electrons held in the core, so their moment and levels are left out. Its PAW file is pslibrary's, regenerated with an added f projector that was set by agreement with VASP.", "Tb's filled 4f level can really lie above the anions' bands, and narrow the gap greatly.", "In our tests on oxides, the gap in r²SCAN with a U missed measured ones by 0.5 eV on average, and was about as often too wide as too narrow.", "r²SCAN+U can choose the wrong magnetic order, or give one to a crystal that really has none."], "values": {"electronic_permittivity": 3.85, "refractive_index": 1.96, "principal_refractive_indices": [1.908, 1.988, 1.988], "birefringence": 0.08, "reflectance_below_the_gap": 0.105, "electronic_polarisability_Å3_per_formula_unit": 23.2, "electronic_permittivity_tensor": [[3.95, 0, 0], [0, 3.95, 0], [0, 0, 3.64]], "born_charges_e": [{"site": "Tb", "mean": 3.94, "tensor": [[3.91, 0, 0], [0, 3.91, 0], [0, 0, 4.01]]}, {"site": "Fe", "mean": 3.84, "tensor": [[3.74, 0, 0], [0, 3.72, 0.05], [0, -0.01, 4.04]]}, {"site": "B1", "mean": 2.63, "tensor": [[3.57, 0, 0], [0, 3.57, 0], [0, 0, 0.74]]}, {"site": "B2", "mean": 2.46, "tensor": [[3.22, 0, 0], [0, 3.19, 0.11], [0, 0.32, 0.98]]}, {"site": "O1", "mean": -2.15, "tensor": [[-3.22, 0, 0], [0, -1.6, -0.55], [0, -0.51, -1.64]]}, {"site": "O2", "mean": -2.13, "tensor": [[-3.11, 0, 0], [0, -1.65, -0.32], [0, -0.41, -1.65]]}, {"site": "O3", "mean": -2.1, "tensor": [[-2.21, -0.54, -0.69], [-0.59, -2.44, -0.08], [-0.62, -0.07, -1.66]]}]}, "structure": {"cell": {"a": 9.56, "c": 7.58}, "sites": [["Tb", "3a", 0, 0, 0], ["Fe", "9d", 0.4518, 0, 0], ["B", "3b", 0, 0, 0.5], ["B", "9e", 0.5504, 0, 0.5], ["O", "9e", 0.1438, 0, 0.5], ["O", "9e", 0.4069, 0, 0.5], ["O", "18f", 0.0231, 0.8133, 0.1812]], "relaxed_in": "r²SCAN+U (U = 2.5 eV on Fe)", "starting_structure": "a calculated one from the Materials Project"}, "ground_state": {"method": "r²SCAN+U", "program": "our DFT code", "energy_above_hull_meV_per_atom": 19, "magnetic_order_without_4f_moments": "antiferromagnetic"}, "run_times": {"this_property": ["Our DFT code, HSE06 single point (40 atoms, 3×3×3 k-mesh, spin-polarised): 6.3 min on 16 vCPUs (AMD EPYC).", "Our DFT code, HSE06 DFPT permittivity and Born charges with their ground state (40 atoms, 3×3×3 k-mesh, spin-polarised): 36 min on 32 vCPUs (AMD EPYC).", "Together these used 21 vCPU-hours."]}}